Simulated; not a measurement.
{"formula": "Mg4IrIn", "space_group": "C2/c", "property": "electric field gradients and quadrupole couplings", "method": {"name": "r²SCAN", "program": "dft", "known_error": "These runs use the DFT code's usual PAW data, as the ground state did."}, "notes": ["The gradients are for atoms at rest. Vzz is the tensor's principal value of largest size. A coupling is the size of eQVzz/h, for the isotope's tabulated quadrupole moment Q (Stone, IAEA, INDC(NDS)-0833, 2021). A site's number counts its element's sites in the structure's order.", "Spin–orbit coupling is left out, which can move the gradients at and beside Ir and In. In our tests it moved some heavy elements' by next to nothing, and Bi's in Bi₂Se₃ by over half.", "The gradients are those of the magnetic state, whose order, uneven filling of the orbitals or slight distortion can give a site a gradient or an asymmetry that the structure's symmetry forbids. Where it makes a site's atoms differ, the largest is given. An NQR line leaves out the hyperfine field of that order, which would split it.", "The remaining notes are on the crystal's structure and ground state.", "r²SCAN can give a metal moments that are too large, or that the real one lacks, and can choose the wrong order."], "caution": "Some of these results are doubtful; see the notes after them.", "structure": {"cell": {"a": 8.149, "b": 12.458, "c": 5.348, "beta": 109.53}, "sites": [["Mg", "8f", 0.1144, 0.1722, 0.0606], ["Mg", "8f", 0.2175, 0.4237, 0.354], ["Ir", "4e", 0, 0.0021, 0.25], ["In", "4e", 0, 0.6288, 0.25]], "relaxed_in": "r²SCAN", "starting_structure": "a calculated one from the Alexandria database"}, "values": {"sites": {"Mg1": {"Vzz_1e21_V_per_m2": -2.05, "asymmetry": 0.34, "isotope": "25Mg", "quadrupole_coupling_size_MHz": 9.87, "highest_NQR_line_MHz": 2.9}, "Mg2": {"Vzz_1e21_V_per_m2": -1.55, "asymmetry": 0.83, "isotope": "25Mg", "quadrupole_coupling_size_MHz": 7.47, "highest_NQR_line_MHz": 2.03}, "Ir": {"Vzz_1e21_V_per_m2": -38.0, "asymmetry": 0.12, "Vzz_axis": "along c (towards a neighbouring Ir)", "isotope": "191Ir", "quadrupole_coupling_size_MHz": 750, "highest_NQR_line_MHz": 376}, "In": {"Vzz_1e21_V_per_m2": 5.59, "asymmetry": 0.85, "isotope": "115In", "quadrupole_coupling_size_MHz": 104, "highest_NQR_line_MHz": 16.3}}}, "ground_state": {"method": "r²SCAN", "program": "dft", "energy_above_hull_meV_per_atom": 70, "magnetic_order": "antiferromagnetic"}, "notes_on_the_results": {"notes": ["By Löwdin's projections in the DFT code, Ir's d orbitals hold 8.59 electrons, and dxy + dx²−y² − (dxz + dyz)/2 − dz² is +0.32, with z along the axis of Vzz. These counts move charge from anions to cations, so they compare only between sites with like neighbours, and to about 0.03 electron. A positive imbalance makes Vzz more positive, but uneven p orbitals, which aren't counted, often outweigh it.", "The gradient at Ir is less sure than the known error says.", "At Mg1, Mg2 and In, a coarser mesh of k-points may change the gradient by up to a quarter, or by 0.04 × 10²¹ V/m² where it is small.", "Where the asymmetry is near 1, Vzz's sign and axis say little.", "The remaining notes are on the crystal's structure and ground state.", "Spin–orbit coupling takes the ground state's density of states at the Fermi level from 0.35 to 0.42 per eV per atom.", "The moments vanish in a run with spin–orbit coupling, so the magnetic order that is given may exist only without it."]}, "run_times": {"this_property": ["r²SCAN single point with electric field gradients (24 atoms, 384 k-points, spin-polarised): 4.9 min on 16 vCPUs (Intel Xeon).", "r²SCAN single point with electric field gradients on a coarser k-mesh as a check (24 atoms, 196 k-points, spin-polarised): 10 min on 16 vCPUs (Intel Xeon).", "r²SCAN single point (24 atoms, 180 k-points, spin-polarised): 5.5 min on 16 vCPUs (Intel Xeon).", "Together these used 5.5 vCPU-hours."]}}